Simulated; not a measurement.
{"formula": "MgAl2O4", "space_group": "Fd-3m", "property": "relaxed structure and ground state", "method": {"name": "PBE", "program": "VASP 6.6.1", "in_general": "The crystal is relaxed with density functional theory in VASP, a plane-wave PAW code, using PBE, a GGA functional, with spin. DFT starts from a learned potential's guess (PET-MAD or PET-OMat) where that lies near the starting structure, and from the starting structure too where the guess goes far. A few collinear magnetic orders are tried wherever a moment survives, and the relaxation keeps the starting symmetry unless such an order lowers it. All this is at 0 K, for perfectly ordered crystals, without zero-point energy, spin–orbit coupling, a Hubbard U or long-range dispersion forces. VASP gives the energies, forces and stresses, and our own optimiser moves the atoms and the cell, with the stress corrected for the finite cutoff."}, "structure": {"origin_choice": 2, "cell": {"a": 8.169}, "sites": [["Mg", "8a", 0.125, 0.125, 0.125], ["Al", "16d", 0.5, 0.5, 0.5], ["O", "32e", 0.2636, 0.2636, 0.2636]], "relaxed_in": "PBE", "starting_structure": "a measured one from the Crystallography Open Database", "before_relaxation": {"space_group": "Fd-3m", "origin_choice": 2, "cell": {"a": 8.09}, "sites": [["Mg", "8a", 0.125, 0.125, 0.125], ["Al", "16d", 0.5, 0.5, 0.5], ["O", "32e", 0.2633, 0.2633, 0.2633]]}}, "values": {"volume_Å3_per_atom": 9.73, "density_g_per_cm3": 3.47, "formation_energy_eV_per_atom": -2.952, "band_gap_eV": 5.12, "least_direct_gap_eV": 5.13, "magnetic_order": "none"}, "measured": ["Measured at an unlisted temperature: a = 8.090 Å (Finger et al., Physics and Chemistry of Minerals, 1986; COD 9005807). The relaxed volume is 3.0% larger. In the measured cell, the relaxed fractional coordinates put every atom within 0.01 Å of its measured place."], "notes_on_the_results": {"notes": ["Relaxed MgAl₂O₄: space group Fd-3m, 14 atoms in the primitive cell, 9.73 Å³ per atom, 3.47 g/cm³", "Neighbours: Mg has 4 O at 1.96 Å [MgO₄ tetrahedron]. Al has 6 O at 1.94 Å [AlO₆ octahedron, angles 83 to 97°]. O has 3 Al at 1.94 Å and 1 Mg at 1.96 Å. The shortest Al–Al distance is 2.89 Å, Mg–Al 3.39 Å and Mg–Mg 3.54 Å.", "Formation energy: −2.952 eV per atom, from hcp Mg (space group P6_3/mmc), fcc Al (space group Fm-3m) and O₂ molecules.", "Magnetism: no moments survive from a start with parallel spins.", "Band gap (PBE): 5.12 eV, indirect, from a point near k = (0.24, 0.24, 0.05) to Γ. At their nearest, the two edges' k-points lie 0.26 Å⁻¹ apart. The least direct gap is 5.13 eV, at Γ. Here k is in the reciprocal axes of the conventional cell."]}, "run_times": {"this_calculation": ["VASP, PBE single point, 2 runs (14 atoms): 19 s (5×5×5 k-mesh) and 24 s (4×4×4 k-mesh, spin-polarised, light settings) on 16 vCPUs (AMD EPYC).", "The learned potential PET-OMat, finite-difference Hessian to precondition DFT's relaxation (14 atoms): 13 s on 4 vCPUs (AMD EPYC).", "VASP, PBE relaxation (14 atoms, 4×4×4 k-mesh, 3 steps): 36 s on 16 vCPUs (AMD EPYC).", "VASP, PBE single point with band energies (14 atoms, 4×4×4 k-mesh, bands at 41 k-points): 31 s on 16 vCPUs (AMD EPYC).", "Together these used 30 vCPU-minutes."]}}